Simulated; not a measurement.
{"formula": "Y2Mg3Pd4", "space_group": "P-3m1", "property": "Bader charges", "method": {"name": "r²SCAN, with Bader's analysis of the density", "program": "our DFT code", "known_error": "In our tests on over 100 crystals, our DFT code's and VASP's mean charges of an element differed by 0.01 e in the median, and by about 0.3 e at most, in perchlorates, where our DFT code's match a calculation with all the electrons."}, "notes": ["Sites are numbered by element in the order of the structure's list, and are given only where an element's atoms differ by 0.05 e or more.", "A Bader charge is not an oxidation state: in a salt it's usually smaller, and in an alloy it also counts how the atoms share the space.", "Our own script averages the atoms' charges, and gives any maximum of the density on a bond between two like atoms of a non-metal or metalloid to those atoms.", "Electrons between the atoms, as in an electride, count as an atom's unless the density has a maximum there."], "values": {"mean_charges_e": {"Y": 1.66, "Mg": 1.43, "Pd": -1.9}, "charges_of_unlike_sites_e": {"Mg1": 1.52, "Mg2": 1.39, "Pd1": -2.06, "Pd2": -1.74}, "mean_basin_volumes_Å3": {"Y": 15.2, "Mg": 7.3, "Pd": 30.3}}, "structure": {"cell": {"a": 4.693, "c": 9.091}, "sites": [["Y", "2d", "1/3", "2/3", 0.2137], ["Mg", "1a", 0, 0, 0], ["Mg", "2d", "1/3", "2/3", 0.58], ["Pd", "2c", 0, 0, 0.3503], ["Pd", "2d", "1/3", "2/3", 0.8962]], "relaxed_in": "r²SCAN", "starting_structure": "a calculated one from the Alexandria database"}, "ground_state": {"method": "r²SCAN", "program": "our DFT code", "energy_above_hull_meV_per_atom": 78, "magnetic_order": "none"}, "run_times": {"this_property": ["Our DFT code, r²SCAN single point with Bader charges (9 atoms, 576 k-points): 26 s on 4 vCPUs (Intel Xeon)."]}}